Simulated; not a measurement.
{"formula": "Cr3V(PO4)6", "space_group": "P1", "property": "magnetic ground state among collinear orders", "method": {"name": "r²SCAN+U (U = 1 eV on Cr and 1 eV on V)", "program": "dft", "known_error": "On oxides and halides with a U in our tests, it told rightly whether a magnet has a net moment or is an antiferromagnet in 158 of 184, missed measured ordered moments by 0.3 μB on average, and gave an order to 10 of 11 that really have none. Its competing phases and elements may have used any of our builds. Put on one zero, their energies agreed within 0.13 meV per atom in nine of ten, but about one magnetic run in fifty ended in another state."}, "notes": ["The moments are spins alone, and a site's is that within a sphere whose radius is about 0.4 of its atom's shortest bond.", "A label such as Cr2 counts that element's sites, in the structure's order.", "With a U, an order of the d orbitals can distort a crystal far more than it really does."], "caution": "Some of these results are doubtful; see the notes after them.", "structure": {"cell": {"a": 8.207, "b": 8.228, "c": 8.561, "alpha": 61.3, "beta": 89.78, "gamma": 60.1}, "sites": [["Cr", "1a", 0, 0, 0], ["Cr", "1a", 0.2204, 0.5629, 0.6509], ["Cr", "1a", 0.717, 0.5733, 0.1379], ["V", "1a", 0.4931, 0.0106, 0.4843], ["P", "1a", 0.1074, 0.5078, 0.3139], ["P", "1a", 0.328, 0.7803, 0.8225], ["P", "1a", 0.3857, 0.7873, 0.3171], ["P", "1a", 0.6048, 0.0683, 0.8219], ["P", "1a", 0.8279, 0.0641, 0.3177], ["P", "1a", 0.8888, 0.5069, 0.8222], ["O", "1a", 0.09, 0.4586, 0.7913], ["O", "1a", 0.1205, 0.6832, 0.1479], ["O", "1a", 0.1675, 0.483, 0.4955], ["O", "1a", 0.1765, 0.9514, 0.8623], ["O", "1a", 0.1881, 0.9675, 0.1628], ["O", "1a", 0.2576, 0.6475, 0.8074], ["O", "1a", 0.2588, 0.2816, 0.3364], ["O", "1a", 0.3527, 0.9137, 0.6347], ["O", "1a", 0.3547, 0.6605, 0.5054], ["O", "1a", 0.4541, 0.287, 0.8086], ["O", "1a", 0.4604, 0.9155, 0.3409], ["O", "1a", 0.5279, 0.6113, 0.9755], ["O", "1a", 0.5399, 0.6128, 0.2867], ["O", "1a", 0.5439, 0.0897, 0.6403], ["O", "1a", 0.5941, 0.8868, 0.9871], ["O", "1a", 0.6234, 0.1157, 0.34], ["O", "1a", 0.7262, 0.7222, 0.6412], ["O", "1a", 0.8069, 0.0298, 0.8454], ["O", "1a", 0.8366, 0.2613, 0.2746], ["O", "1a", 0.8431, 0.024, 0.1593], ["O", "1a", 0.875, 0.3159, 0.8546], ["O", "1a", 0.8851, 0.5372, 0.9836], ["O", "1a", 0.9021, 0.5493, 0.2887], ["O", "1a", 0.9845, 0.8568, 0.5025]], "relaxed_in": "r²SCAN+U (U = 1 eV on Cr and 1 eV on V)", "starting_structure": "a calculated one from the Materials Project"}, "values": {"magnetic_order": "ferromagnetic", "kind_of_order_is_decided_in_this_method": true, "net_moment_μB_per_formula_unit": 5.0, "magnetisation_T": 0.14, "site_moments_μB": {"Cr2": 1.33, "Cr1": 1.75, "Cr3": 1.75, "V": 0.05, "O24": -0.03, "O9": -0.08, "O15": -0.05, "O12": -0.04, "O21": -0.03, "O4": -0.06, "O18": -0.04, "O20": -0.05, "O23": -0.05, "O19": -0.03, "O10": -0.06, "O1": -0.09}, "list_of_orders": [{"order": "parallel spins", "energy_meV_per_magnetic_atom": 0}, {"order": "spins opposed in none of the Cr1–Cr2 pairs at 4.65 Å, none of the Cr1–Cr3 pairs at 4.82 Å, all at 4.84 Å and none at 4.88 Å", "energy_meV_per_magnetic_atom": 9.5}, {"order": "spins opposed in none of the Cr1–Cr2 pairs at 4.65 Å, none of the Cr1–Cr3 pairs at 4.82 Å, none at 4.84 Å and all at 4.88 Å", "energy_meV_per_magnetic_atom": 13.8}, {"order": "spins opposed in all of the Cr1–Cr2 pairs at 4.65 Å, none of the Cr1–Cr3 pairs at 4.82 Å, none at 4.84 Å and none at 4.88 Å", "energy_meV_per_magnetic_atom": 15.7}]}, "ground_state": {"method": "r²SCAN+U", "program": "dft", "energy_above_hull_meV_per_atom": 61}, "notes_on_the_results": {"notes": ["By their coarse meshes of k-points, the list's energies can be several meV off.", "The crystal's relaxation began in space group R3 with 34 atoms in the primitive cell, and didn't keep that symmetry.", "This is the lowest state found from 38 collinear starts. The list's distances and energies, per Cr, are from rougher runs with fewer k-points, on the structure relaxed from parallel spins. The list leaves out further states, from +14.4 up.", "The electrons with a U may settle in several states, and this is the lowest that a search found in this cell. The orbitals with a U have less symmetry than the starting structure, and the atoms were free to follow.", "In our tests on oxides of tetravalent or pentavalent Cr, so narrow a gap in r²SCAN with a U was typically a quarter of HSE06's. So it may be several times too narrow, though the only one that we could set against measurement was too wide."]}}